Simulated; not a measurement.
{"formula": "Ni5Rh4", "space_group": "I4/mmm", "property": "optical response and colour of a metal", "method": {"name": "r²SCAN", "program": "dft", "known_error": "In our tests on 21 metals, its reflectance near 633 nm missed the measured one by 4 percentage points in the median, but by 19 to 28 in copper, TiN and AuAl₂, and in an earlier test by 38 in VN."}, "notes": ["The spectrum is that of independent particles, without local fields or spin–orbit coupling. The free electrons' damping isn't calculated, but taken as 0.1 eV. The transitions between bands are smeared by 0.1 eV, and their lifetimes, which would smooth peaks and dips, are left out.", "A reflectance is a flat surface's at normal incidence, and the colour is that of its mirror reflection in daylight. They and ε are means over polarisations. The film is free-standing and has that mean ε, and the sunlight is AM1.5G. The sphere is far smaller than the wavelength, and a value for a range is a mean over photon energy.", "These are the figures of the magnetic order that is given, and can change much with that order. The plasma energy and colour can be far off if the moments are false.", "The lowest plasmon is taken as the first energy at which ε₁ rises through zero with an ε₂ under 2, or under 5 if that zero is sharp. The strongest peak of energy loss can lie far higher. Over 8 eV ε₁ often grazes zero, so the plasmon can be many eV wide, and another zero could have counted. Its energy hasn't been tested against measurement.", "The remaining notes are on the crystal's structure and ground state.", "r²SCAN can give a metal moments that are too large, or that the real one lacks, and can choose the wrong order."], "caution": "The crystal's structure or ground state is in some doubt; see the notes after the results.", "structure": {"cell": {"a": 7.739, "c": 3.678}, "sites": [["Ni", "2a", 0, 0, 0], ["Ni", "8h", 0.3351, 0.3351, 0], ["Rh", "8i", 0.326, 0, 0]], "relaxed_in": "r²SCAN", "starting_structure": "a calculated one from the Alexandria database"}, "values": {"unscreened_plasma_energy_of_free_electrons_eV": 5.39, "least_unscreened_plasma_energy_over_polarisations_eV": 5.19, "polarisation_of_plasmon_and_onset": "along c", "lowest_plasmon_eV": 22.96, "interband_onset_eV": null, "reflectance_percent": {"450 nm": 69, "550 nm": 72, "633 nm": 71, "650 nm": 71}, "permittivity_at_633_nm": {"ε1": -17, "ε2": 30}, "interband_ε2": {"0.5 eV": 133, "0.75 eV": 73, "1 eV": 55, "1.25 eV": 50, "1.5 eV": 38, "2 eV": 29, "3 eV": 14, "5 eV": 5.0}, "plasmonic_quality_−ε1/ε2_at_633_nm": 0.57, "colour_CIELAB": {"L*": 88, "a*": -1, "b*": 2, "C*": 2}, "sunlight_absorbed_by_an_opaque_piece_percent": 25, "daylight_through_a_10_nm_film_percent": 14, "width_of_hyperbolic_range_eV": 0.0, "absorption_of_a_small_sphere_in_water_um2_per_um3": {"400 to 700 nm": 10, "700 to 1350 nm": 2.6}, "mean_interband_ε2_from_800_to_2500_nm": 63}, "ground_state": {"method": "r²SCAN", "program": "dft", "energy_above_hull_meV_per_atom": 29, "magnetic_order": "ferromagnetic"}, "notes_on_the_results": {"notes": ["The free electrons' plasma energy is 5.39 eV (5.2 across c and 5.8 along c). The plasmon is given for light polarised along c, where the crystal conducts best. That polarisation's ε₁ first rises through zero at 8.53 eV, but with an ε₂ of 2.1 that is too damped to count as a plasmon. With such a loss a zero counts only if its width is under a fifth of its energy, and this one's width is 5.12 eV. The lowest zero that is sharp, or has little loss, is the plasmon at 22.96 eV.", "For light polarised along c, the ε₂ of the transitions between bands is already over 1 at 0.3 eV, the lowest energy that is looked at, so no onset is given. A clear window, in which it stays under 1 just above the plasmon, is looked for only where the plasmon lies under 5 eV.", "The absorption of a small sphere of it in water has no strong, clear peak between 0.5 and 5 eV, but rises to 106 μm² per μm³ by 5 eV. The sphere's plasmon needs ε₁ near −3.5 and a small ε₂.", "The remaining notes are on the crystal's structure and ground state.", "The ground state leaves out spin–orbit coupling, which is strong on Rh, and can change or remove the moments, and with them the order and any gap."]}, "run_times": {"this_property": ["r²SCAN single point with independent-particle optics (9 atoms, 1,029 k-points, 167 bands, k·p interpolation between the k-points, spin-polarised): 58 s on 16 vCPUs (AMD EPYC)."]}}